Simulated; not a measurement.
{"formula": "Ac3NpN4", "space_group": "Pmn2_1", "property": "relaxed structure and formation energy", "method": {"name": "r²SCAN", "program": "dft", "known_error": "On compounds of Pa to Cm in our tests, with or without rVV10, it missed over 50 measured formation enthalpies by 0.07 to 0.08 eV per atom and 147 volumes by 2.2% on average."}, "notes": ["A learned potential took the relaxation's first steps, and DFT finished it. No distortion of lower symmetry was looked for, except any that an order of spins or orbitals brings, so the crystal may be unstable against one.", "The values with spin–orbit coupling rest on a further run, with no atom moved and the spins started along c. All the others leave it out. With Pa to Cm we haven't tested the coupling's effect on the formation energy against measurement, and it can differ much between functionals and between programs.", "The hull is built from a list of measured and predicted phases of these elements, in the same method. Most of those were relaxed by a learned potential and then loosely by DFT, which in a few left the potential's cell as it was.", "In our tests the cohesive energies of Th to Cm missed by up to 1 eV per atom.", "A label such as Ac1 counts that element's sites, in the structure's order.", "The formation energy is relative to fcc Ac, α-Np and N₂ molecules.", "Our list of phases has no other structure of this formula, so none was compared.", "A partly filled 5f shell has several states in r²SCAN, and a calculation can end in one that is up to 0.1 eV per atom above the lowest, with another gap and another ranking of the magnetic orders. In our tests, r²SCAN's volumes for metals with moments on uranium, plutonium or americium ran from 6% too small to 15% too large.", "The moments on neptunium are the spins alone, without the orbital moment, which opposes the spin and is usually as large or larger. The real moments on neptunium, and their order, may be quite different, and in many such metals they vanish.", "Actinium and neptunium have no stable isotopes, so this crystal is radioactive.", "r²SCAN can give a metal moments that are too large, or that the real one lacks, and can choose the wrong order."], "caution": "Some of these results are doubtful; see the notes after them.", "structure": {"cell": {"a": 8.286, "b": 7.145, "c": 6.281}, "sites": [["Ac", "2a", 0, 0.1524, 0], ["Ac", "4b", 0.2506, 0.672, 0.0006], ["Np", "2a", 0, 0.8254, 0.5022], ["N", "2a", 0, 0.1375, 0.4115], ["N", "2a", 0, 0.8254, 0.8544], ["N", "4b", 0.237, 0.6758, 0.4126]], "relaxed_in": "r²SCAN", "before_relaxation": {"source": "a calculated one from the Alexandria database", "space_group": "Pmn2_1", "cell": {"a": 8.266, "b": 7.101, "c": 6.292}, "sites": [["Ac", "2a", 0, 0.1492, 0], ["Ac", "4b", 0.2498, 0.6727, 0.0003], ["Np", "2a", 0, 0.8221, 0.496], ["N", "2a", 0, 0.1318, 0.4151], ["N", "2a", 0, 0.824, 0.839], ["N", "4b", 0.2359, 0.6783, 0.4157]]}}, "values": {"formation_energy_eV_per_atom": -1.354, "energy_above_hull_meV_per_atom": 3, "cohesive_energy_eV_per_atom": 5.62, "band_gap_eV": 0.0, "states_at_fermi_level_per_eV_per_atom": null, "unenhanced_sommerfeld_coefficient_mJ_per_K2_per_mol_of_atoms": null, "density_g_per_cm3": 8.7, "volume_Å3_per_atom": 23.24, "magnetic_order": "antiferromagnetic", "kind_of_order_is_decided_in_this_method": false, "net_moment_μB_per_formula_unit": 0.0, "formation_energy_with_spin_orbit_eV_per_atom": -1.358, "band_gap_with_spin_orbit_eV": 0.0, "states_at_fermi_level_with_spin_orbit_per_eV_per_atom": null, "dimensions_of_bonding": 3, "is_polar": true, "nearest_neighbours_Å": {"Np–N": 2.21, "Ac–N": 2.51}, "neighbours": {"Ac1": "4 N (1 at 2.51, 2 at 2.56 and 1 at 2.59 Å), 2 Np at 3.90 and 3.93 Å and 6 Ac (2 at 3.96, 2 at 3.97 and 2 at 4.01 Å) [AcN₄ tetrahedron, angles 104 to 117°]", "Ac2": "4 N at 2.52 to 2.59 Å, 4 Np at 3.91 to 4.14 Å and 8 Ac at 3.96 to 4.25 Å [AcN₄ tetrahedron, angles 103 to 116°]", "Np": "4 N (1 at 2.21, 1 at 2.30 and 2 at 2.31 Å) and 6 Ac (1 at 3.90, 2 at 3.91 and 3 at 3.93 Å) [NpN₄ tetrahedron, angles 104 to 117°]", "N1": "1 Np at 2.30 Å and 3 Ac (2 at 2.54 and 1 at 2.59 Å)", "N2": "1 Np at 2.21 Å and 3 Ac (1 at 2.51 and 2 at 2.52 Å)", "N3": "1 Np at 2.31 Å and 3 Ac (1 at 2.55, 1 at 2.56 and 1 at 2.59 Å)"}, "lowest_mixture_of_other_formulas": [{"formula": "AcN", "space_group": "P6_3mc", "share_of_atoms": 0.75, "formation_energy_eV_per_atom": -1.291, "structure_is_from": "the Materials Project"}, {"formula": "NpN", "space_group": "Fm-3m", "share_of_atoms": 0.25, "formation_energy_eV_per_atom": -1.555, "structure_is_from": "the Materials Project"}], "energy_above_that_mixture_meV_per_atom": 3}, "notes_on_the_results": {"notes": ["Through its 4 N, each Ac shares corners with 8 Ac (Ac–N–Ac 100 to 113°) and 4 Np. Through its 4 N, Np shares corners with 12 Ac.", "The magnetic order is undecided, since the lowest states are too close to rank with confidence.", "Any gap is under 0.05 eV, as the valence and conduction bands touch or nearly do. They are at most 0.01 eV apart. DFT can miss strong correlation in the 5f bands of neptunium, so the real states at the Fermi level may be quite different.", "With spin–orbit coupling any gap is at most 0.01 eV.", "Its bands, in r²SCAN, touch or overlap only slightly, and that functional can close a real gap.", "No value is given for the states at the Fermi level or the Sommerfeld coefficient, since the states vary too steeply with energy there for an average to describe them."]}, "run_times": {"relaxation_and_ground_state": ["The learned potential PET-OMat, first guess at the structure, which DFT may not use (16 atoms): 11 s on 4 vCPUs (AMD EPYC).", "r²SCAN single point, 2 runs (16 atoms): 72 s (96 k-points, light settings) and 76 s (36 k-points, spin-polarised) on 4 vCPUs (Intel Xeon).", "r²SCAN single point, 13 runs (spin-polarised): from 49 s (16 atoms, 96 k-points, light settings) to 3.4 min (32 atoms, 120 k-points) on 16 vCPUs, summing to 22 min.", "r²SCAN relaxation (16 atoms, 120 k-points, spin-polarised, 9 steps): 11 min on 16 vCPUs (Intel Xeon).", "r²SCAN single point with band energies, 3 runs (32 atoms, 120 k-points, spin-polarised): from 2.9 min (bands at 7 k-points) to 14 min (bands at 85 k-points) on 16 vCPUs (Intel Xeon), summing to 20 min.", "r²SCAN single point with density of states (32 atoms, 30 k-points, 240-point k-mesh for the density of states, spin-polarised): 4.1 min on 16 vCPUs (Intel Xeon).", "r²SCAN+SOC single point with density of states (32 atoms, 30 k-points, 240-point k-mesh for the density of states): 27 min on 16 vCPUs (AMD EPYC).", "r²SCAN+SOC single point with band energies (32 atoms, 30 k-points, bands at 13 k-points): 25 min on 16 vCPUs (Intel Xeon).", "Together these used 29 vCPU-hours."]}}